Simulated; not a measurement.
{"formula": "Cs4NaCuO2Se", "space_group": "P4/mmm", "property": "effective masses", "method": {"name": "r²SCAN+rVV10 without spin–orbit coupling or phonons, as the bare bands' conductivity masses, averaged over each edge's carriers at 300 K", "program": "The DFT code and BoltzTraP2 26.3.1"}, "notes": ["A carrier's mass is the harmonic mean over directions.", "The distance to the next band is the least at one k-point, among the states within 0.1 eV of the edge.", "Values are capped at 50 mₑ. A heavier mass is only rough, and the interpolation's noise can make it far too light.", "The remaining notes are on the crystal's structure and ground state.", "r²SCAN binds monovalent Cu in oxides too weakly against divalent Cu and the metal, by about 0.1 eV for each Cu atom in our test against measurement. So it makes Cu₂O unstable against CuO and Cu, though the real one is stable.", "r²SCAN+rVV10 puts Cu's and Ag's filled d levels too high, so such a compound's gap is typically 0.6 to 1.1 eV too narrow, and can close."], "caution": "Some of these results are doubtful; see the notes after them.", "values": {"electron_mass_mₑ": 0.47, "electron_masses_by_direction_mₑ": {"in the ab plane": 0.55, "along c": 0.35}, "electron_density_of_states_mass_mₑ": 0.46, "effective_density_of_conduction_states_at_300_K_per_cm3": 7.9e+18, "conduction_bottom_at": "Γ", "distance_to_the_next_conduction_band_eV": 0.89, "hole_mass_mₑ": 3.3, "hole_masses_by_direction_mₑ": {"in the ab plane": 2.2, "along c": "over 50"}, "hole_density_of_states_mass_mₑ": 12, "effective_density_of_valence_states_at_300_K_per_cm3": 1.1e+21, "valence_top_at": "Γ", "distance_to_the_next_valence_band_eV": 0.0}, "structure": {"cell": {"a": 6.021, "c": 7.966}, "sites": [["Cs", "4i", 0, 0.5, 0.2553], ["Na", "1a", 0, 0, 0], ["Cu", "1b", 0, 0, 0.5], ["O", "2g", 0, 0, 0.2752], ["Se", "1c", 0.5, 0.5, 0]], "relaxed_in": "r²SCAN+rVV10", "starting_structure": "a calculated one from the Open Quantum Materials Database"}, "ground_state": {"method": "r²SCAN+rVV10", "program": "dft", "energy_above_hull_meV_per_atom": 66, "magnetic_order": "none"}, "notes_on_the_results": {"notes": ["Holes, whose edge lies at Γ: 2.24 mₑ in the ab plane and 210 along c, with a harmonic mean of 3.34. Their density-of-states mass, with all bands and valleys, is 12.2 mₑ. Two bands meet at the edge, to within 5 meV.", "The gap of these bands, 1.11 eV, is well under HSE06's with spin–orbit coupling, 2.23, so their edges may be other states than the real ones, or have other shapes."], "on_the_method": {"known_error": "We have no test on bands as narrow as its holes', whose masses depend strongly on the functional, and whose real carriers often hop as small polarons."}}, "run_times": {"this_property": ["r²SCAN+rVV10 single point with band energies, 3 runs (9 atoms, 36 k-points): from 7 s (bands at 1 k-point) to 17 s (bands at 37 k-points) on 4 vCPUs (Intel Xeon), summing to 38 s.", "r²SCAN+rVV10 single point with band energies, 4 runs (9 atoms, 36 k-points): from 13 s (bands at 148 k-points) to 14 s (bands at 320 k-points) on 16 vCPUs (Intel Xeon), summing to 53 s.", "BoltzTraP2, band interpolation and Boltzmann transport (9 atoms, 3 bands, 433 irreducible k-points): 7 s on 4 vCPUs (Intel Xeon).", "Together these used 17 vCPU-minutes."]}}